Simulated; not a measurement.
{"formula": "Y6PtGe2Se3", "space_group": "C2/m", "property": "electric field gradients and quadrupole couplings", "method": {"name": "r²SCAN+rVV10", "program": "dft", "known_error": "In our tests on 74 crystals, none a known magnet or with a U, 83 quadrupole couplings lay typically 10% from the measured ones, but small ones can be far off, and in four salts with nearly degenerate d orbitals Fe's Mössbauer splittings were mostly 1.6 to 3 times too large."}, "notes": ["The gradients are for atoms at rest. Vzz is the tensor's principal value of largest size. A coupling is the size of eQVzz/h, for the isotope's tabulated quadrupole moment Q (Stone, IAEA, INDC(NDS)-0833, 2021). A site's number counts its element's sites in the structure's order.", "Spin–orbit coupling is left out, which can move the gradients at and beside Pt. In our tests it moved some heavy elements' by next to nothing, and Bi's in Bi₂Se₃ by over half.", "The gradients are those of the magnetic state, whose order, uneven filling of the orbitals or slight distortion can give a site a gradient or an asymmetry that the structure's symmetry forbids. Where it makes a site's atoms differ, the largest is given. An NQR line leaves out the hyperfine field of that order, which would split it."], "caution": "Some of these results are doubtful; see the notes after them.", "structure": {"cell": {"a": 18.066, "b": 4.085, "c": 8.285, "beta": 105.32}, "sites": [["Y", "4i", 0.1632, 0, 0.0883], ["Y", "4i", 0.1701, 0, 0.5742], ["Y", "4i", 0.4989, 0, 0.7592], ["Pt", "2a", 0, 0, 0], ["Ge", "4i", 0.3353, 0, 0.6702], ["Se", "2c", 0, 0, 0.5], ["Se", "4i", 0.3315, 0, 0.1686]], "relaxed_in": "r²SCAN+rVV10", "starting_structure": "a calculated one from the Alexandria database"}, "values": {"sites": {"Y1": {"Vzz_1e21_V_per_m2": 2.0, "asymmetry": 0.24}, "Y2": {"Vzz_1e21_V_per_m2": 0.86, "asymmetry": 0.34}, "Y3": {"Vzz_1e21_V_per_m2": -2.02, "asymmetry": 0.6}, "Pt": {"Vzz_1e21_V_per_m2": null}, "Ge": {"Vzz_1e21_V_per_m2": 2.04, "asymmetry": 0.31, "Vzz_axis": "at 35° to its shortest bond (to Y)", "isotope": "73Ge", "quadrupole_coupling_size_MHz": 9.67, "highest_NQR_line_MHz": 1.6}, "Se1": {"Vzz_1e21_V_per_m2": -1.68, "asymmetry": 0.14}, "Se2": {"Vzz_1e21_V_per_m2": -1.57, "asymmetry": 0.24}}}, "ground_state": {"method": "r²SCAN+rVV10", "program": "dft", "energy_above_hull_meV_per_atom": 74, "magnetic_order": "ferromagnetic", "kind_of_order_is_decided_in_this_method": false}, "notes_on_the_results": {"notes": ["In 10²¹ V/m², Vzz comes out as −23.2 (asymmetry 0.67) at Pt. That isn't given as a value, since it's what is left of large parts that cancel, on which our codes have disagreed.", "At Ge, a coarser mesh of k-points changes the gradient by 7%.", "By Löwdin's projections, Ge's p orbital along the axis of Vzz holds 1.13 electrons, and the two across it 1.16 each on average. These counts move charge from anions to cations, so they compare only between sites with like neighbours, and to about 0.03 electron. In our tests an imbalance of under 0.2 electron followed the gradient poorly.", "At Y1, Y2, Y3, Se1 and Se2, a coarser mesh of k-points may change the gradient by up to a quarter, or by 0.04 × 10²¹ V/m² where it is small.", "The remaining notes are on the crystal's structure and ground state.", "The magnetic order is undecided, since the lowest states are too close to rank with confidence. DFT often gives a metal weak moments that the real one lacks, so this one's may not be real."]}, "run_times": {"this_property": ["r²SCAN+rVV10 single point with electric field gradients, 2 runs (12 atoms, spin-polarised): 2.2 min (288 k-points) and 3.2 min (756 k-points) on 16 vCPUs (Intel Xeon).", "r²SCAN+rVV10 single point (12 atoms, 288 k-points, spin-polarised): 99 s on 16 vCPUs (Intel Xeon).", "Together these used 1.9 vCPU-hours."]}}